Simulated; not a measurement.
{"material": "rutile TiO₂ with 2 Er for Ti and 1 O vacancy in 12 formula units, in the lowest arrangement found, stress-free", "wanted": "its energy against competing phases", "series": ["rutile TiO₂ with 2 M for Ti and 1 O vacancy in 12 formula units, in the lowest arrangement found, stress-free: M changes", "rutile TiO₂ with n times 2 Er for Ti and 1 O vacancy, in the lowest arrangement found, stress-free: the share changes"], "method": "Plane-wave PAW DFT in VASP 6.6.1 (a patched build, r10 and r13), at 0 K and without spin, in a neutral periodic cell, Ti₁₀Er₂O₂₃. It has a cutoff of 600 eV, mostly the GW potentials, a correction for Pulay stress, and 8 k-points, moved a quarter of a step off Γ. The 4f shell of Er is held in the core. The learned potential PET-MAD relaxed all 38 distinct arrangements of the added and missing atoms. It then searched for distortions from 212 shaken starts, and PBEsol relaxed its lowest 6 minima and went on from the lowest. The arrangements had two searches, of which the second and longer favoured symmetric ones, and replaced the first only if PBEsol put it 3 meV per formula unit lower. As the cell repeats, its added Er atoms form endless sheets of sites under 4.7 Å apart. Each functional relaxed the atoms and the lattice itself, and went on downhill wherever a vibration at Γ was unstable, alone or with a strain, whose stiffness was taken from the learned potential. So only distortions with this cell's period were tried. Since the functionals then had different forms of the rutile cell, r²SCAN+rVV10, PBEsol and the LDA each relaxed another functional's form too. That gave no minimum of this phase over 0.5 meV per formula unit below the one that each functional already had, which may be such a form itself. Each other phase has its own search and relaxations, in a cell and on a k-mesh of its own. The α-PbO₂-type cell had no test of its vibrations in DFT. PBEsol had put 2 other forms of the anatase cell, with up to 10.4% less volume, within 23 meV per formula unit of its own, so r²SCAN+rVV10 and the LDA then relaxed them too. Since the functionals then had different forms of the anatase cell, PBEsol relaxed another functional's form too. That gave no minimum of this phase over 0.5 meV per formula unit below the one that each functional already had, which may be such a form itself. Each functional's values are for the lowest minimum of this phase that it reached, to within 0.5 meV per formula unit, and any force constants that it takes from PBEsol are for PBEsol's own relaxation of that form or of its start. HSE06's energies are for the r²SCAN+rVV10 structures, as PBEsol's on a fine k-mesh plus the hybrid's change from it on a coarse one. For the anatase cell it has the lower of two: on the form that r²SCAN+rVV10 kept, and on that functional's relaxation of the one that PBEsol had chosen.", "definitions": "A formula unit is that of the undoped host, TiO₂, with its share of any added or missing atoms. Energies have no zero-point or thermal part, and no surfaces. A cell's framework is the bonds of the cations on Ti's sites, up to 1.3 times each one's mean length. The cell counts as its phase while it keeps most of the ideal framework's bonds, gains few others, and keeps roughly its shape, so it may be tilted, distorted, or rebuilt around a dopant. Coordinations are Hoppe's effective ones.", "known_errors": ["Against measurements, where the first method is judged by marks that were set beforehand.", "The enthalpy from undoped rutile to anatase, brookite and α-PbO₂-type TiO₂, in r²SCAN+rVV10, PBEsol, the LDA and HSE06: 3 changes are off by 169%, 287%, 240% and 305% of their mean size (mark 50%); the sign is right in 0, 0, 0 and 0 of 3 (mark 100%). That misses.", "Every method here puts undoped anatase, brookite and α-PbO₂-type TiO₂ below rutile, though all three are measured to lie above it.", "In four cases, finer k-meshes moved these energies by up to 1.5 meV per formula unit (6% of that difference), and HSE06's by up to 4 meV (1% of that one).", "A doped cell is one arrangement, and not an average over them. So the arrangement, and the cell's shape, can decide the sign of a change, and of a trend with the share.", "The learned potential slightly favours polar forms. Of the first 135 cells that were searched again from another seed, two ended lower, by 1 and 4 meV per formula unit. "], "doubts": ["Some of these results are doubtful; see the notes after them."], "the α-PbO₂-type phase's energy over the rutile one's, in meV per formula unit": {"PBEsol": -66.9, "LDA": -83.8, "HSE06": -50.6, "methods_agree_on_the_sign": "yes"}, "changes": {"from": "rutile TiO₂, stress-free", "the α-PbO₂-type phase's energy over the rutile one's, in meV per formula unit": {"PBEsol": -44.5, "LDA": -55.3, "HSE06": -44.4, "methods_agree_on_the_sign": "yes"}}, "notes_on_the_results": {"doubts": ["The rutile cell ends in another form in the LDA than in r²SCAN+rVV10 and PBEsol, so their values are for different structures, in which some distances differ by about 0.7 Å or more, even at one volume.", "The rutile cell is partly rebuilt, since in the LDA its framework has 1 bond that the ideal phase lacks.", "The anatase cell ends in another form in PBEsol than in r²SCAN+rVV10 and the LDA, so their values are for different structures, in which some distances differ by about 1.4 Å or more, even at one volume.", "The anatase cell may be better seen as another phase, since in r²SCAN+rVV10 and the LDA 6 of its Ti's octahedra have twisted into trigonal prisms.", "The anatase cell is partly rebuilt, since in r²SCAN+rVV10 and the LDA its framework has 6 bonds that the ideal phase lacks.", "The functionals end in different forms of the anatase cell, whose framework's bonds number 74 in r²SCAN+rVV10, 68 in PBEsol and 74 in the LDA.", "The α-PbO₂-type cell is partly rebuilt, since its framework has 2 bonds that the ideal phase lacks.", "HSE06's energy for the anatase cell isn't for the form that r²SCAN+rVV10 kept, but for another of that functional's relaxed forms, which HSE06 puts 83 meV per formula unit lower."]}, "run_times": ["a search with the learned potential PET-MAD, 3 runs (35 atoms): 133 to 386 s each on 16 vCPUs (AMD EPYC, Intel Xeon).", "a search with the learned potential PET-MAD, 3 runs (35 atoms): 271 to 323 s each on 32 vCPUs (AMD EPYC).", "PBEsol relaxation in VASP, 17 runs (35 atoms): 183 to 867 s each on 32 vCPUs (AMD EPYC, Intel Xeon).", "PBEsol forces on displaced atoms in VASP, 40 runs (35 atoms): 1,043 to 4,851 s each on 32 vCPUs (AMD EPYC, Intel Xeon).", "r²SCAN+rVV10 relaxation in VASP, 12 runs (35 atoms): 873 to 1,758 s each on 32 vCPUs (AMD EPYC, Intel Xeon).", "PBEsol permittivity and Born charges by perturbation theory in VASP, 4 runs (35 atoms): 1,340 to 3,462 s each on 32 vCPUs (AMD EPYC, Intel Xeon).", "r²SCAN+rVV10 forces on displaced atoms in VASP, 27 runs (35 atoms): 406 to 2,463 s each on 32 vCPUs (AMD EPYC, Intel Xeon).", "LDA relaxation in VASP, 8 runs (35 atoms): 263 to 1,309 s each on 32 vCPUs (AMD EPYC, Intel Xeon).", "LDA forces on displaced atoms in VASP, 24 runs (35 atoms): 140 to 3,177 s each on 32 vCPUs (AMD EPYC, Intel Xeon).", "r²SCAN+rVV10 relaxation under constant forces in VASP, 4 runs (35 atoms): 1,151 to 1,568 s each on 32 vCPUs (AMD EPYC, Intel Xeon).", "r²SCAN+rVV10 levels on a fine mesh in VASP (35 atoms): 610 s on 32 vCPUs (AMD EPYC).", "PBEsol relaxation under constant forces in VASP, 2 runs (35 atoms): 486 to 546 s each on 32 vCPUs (AMD EPYC).", "PBEsol levels on a fine mesh in VASP, 5 runs (35 atoms): 269 to 480 s each on 32 vCPUs (AMD EPYC, Intel Xeon).", "LDA permittivity and Born charges by perturbation theory in VASP (35 atoms): 1,761 s on 32 vCPUs (AMD EPYC).", "LDA relaxation under constant forces in VASP, 2 runs (35 atoms): 248 to 743 s each on 32 vCPUs (Intel Xeon).", "LDA levels on a fine mesh in VASP (35 atoms): 244 s on 32 vCPUs (Intel Xeon).", "HSE06 single point in VASP, 4 runs (35 atoms): 713 to 3,932 s each on 32 vCPUs (AMD EPYC, Intel Xeon).", "dielectric-dependent hybrid single point in VASP (35 atoms): 1,674 s on 32 vCPUs (AMD EPYC)."]}